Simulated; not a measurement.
{"formula": "TlErSe2", "space_group": "R-3m", "property": "Seebeck coefficient against doping and temperature", "of": {"carriers": "holes"}, "method": {"name": "Boltzmann equation at a constant relaxation time, on HSE06's bands without spin–orbit coupling, as our own script fitted them to its levels and r²SCAN's", "program": "Our DFT code and BoltzTraP2 26.3.1", "known_error": "In our only tests with gaps over 1 eV in r²SCAN, on three oxides and TiCoSb, whose gaps reach 2.2 eV, it fell short of all 14 measured coefficients, typically by a third. Those tests were with spin–orbit coupling."}, "notes": ["BoltzTraP2 interpolated the bands from 290 k-points that symmetry leaves distinct, and misses further points near the edges by about 1 meV.", "Each mass is that of one parabolic band with as many holes and the same conductivity or Seebeck coefficient.", "The values without an axis are for grains of all orientations side by side.", "While one sign of carrier conducts, the coefficient depends on how the relaxation time changes with energy, and not on its length. The second set of values has scattering in proportion to the density of states, which in doped crystals missed measurements by more, nearly always falling short, and sometimes had the wrong sign.", "The highest power factor is sought among the dopings of 10¹⁷ to 10²¹ per cm³ that give the coefficient the carriers' own sign, and leave the Fermi level within 0.5 eV of the gap.", "Doping only moves the Fermi level in the static crystal's bands, which is crude at 10²¹ per cm³. Phonon drag and polarons are left out, and whether the crystal can be so doped or so heated isn't calculated.", "The remaining notes are on the crystal's structure and ground state.", "Er is calculated as trivalent, with its 4f electrons held in the core, so their moment and levels are left out. Its PAW file is pslibrary's, regenerated with an added f projector that was set by agreement with VASP.", "The gap in r²SCAN+rVV10 is typically 20 to 30% too narrow, by our tests.", "With spin–orbit coupling a gap in r²SCAN+rVV10 is usually too narrow, so it needn't be nearer the real one than the gap without.", "The ground state's values with spin–orbit coupling are our DFT code's without it, plus the changes that VASP finds in r²SCAN, since our DFT code can't add it with our PAW files that hold 4f electrons in the core."], "caution": "Some of these results are doubtful; see the notes after them.", "values": {"net_doping_per_cm3": [1e+18, 1e+19, 1e+20, 1e+21], "seebeck_coefficient_microvolt_per_K": {"300 K": [333, 152, 43, null], "600 K": [425, 233, 84, null], "900 K": [482, 287, 121, null]}, "seebeck_coefficient_with_scattering_by_density_of_states_microvolt_per_K": {"300 K": [282, 110, 20, null], "600 K": [370, 182, 43, null], "900 K": [422, 229, 69, null]}, "seebeck_coefficient_by_axis_microvolt_per_K": {"a": {"300 K": [335, 154, 46, null], "600 K": [429, 238, 90, null], "900 K": [488, 294, 129, null]}, "c": {"300 K": [332, 150, 41, null], "600 K": [422, 230, 80, null], "900 K": [476, 282, 114, null]}}, "conductivity_over_relaxation_time_1e18_per_ohm_m_s": {"300 K": [0.11, 1.1, 8.9, null], "600 K": [0.1, 1.0, 8.7, null], "900 K": [0.095, 0.94, 8.4, null]}, "conductivity_over_relaxation_time_by_axis_1e18_per_ohm_m_s": {"a": {"300 K": [0.065, 0.64, 5.7, null], "600 K": [0.062, 0.61, 5.6, null], "900 K": [0.059, 0.59, 5.5, null]}, "c": {"300 K": [0.2, 1.9, 15, null], "600 K": [0.18, 1.8, 15, null], "900 K": [0.17, 1.6, 14, null]}}, "undoped_seebeck_coefficient_microvolt_per_K": {"900 K": 379}, "undoped_seebeck_coefficient_with_scattering_by_density_of_states_microvolt_per_K": {"900 K": 884}, "undoped_seebeck_coefficient_by_axis_microvolt_per_K": {"a": {"900 K": 164}, "c": {"900 K": 576}}, "undoped_conductivity_over_relaxation_time_1e18_per_ohm_m_s": {"900 K": 0.00037}, "undoped_conductivity_over_relaxation_time_by_axis_1e18_per_ohm_m_s": {"a": {"900 K": 0.00027}, "c": {"900 K": 0.00058}}, "undoped_carriers_of_each_sign_per_cm3": {"900 K": 2800000000000000.0}, "fermi_level_below_the_valence_band_top_eV": {"300 K": [-0.03, 0.04, 0.24, null], "600 K": [-0.13, 0.01, 0.23, null], "900 K": [-0.24, -0.05, 0.21, null]}, "conductivity_mass_in_electron_masses": {"300 K": [0.26, 0.26, 0.32, null], "600 K": [0.28, 0.28, 0.32, null], "900 K": [0.3, 0.3, 0.34, null]}, "seebeck_mass_in_electron_masses": {"300 K": [0.29, 0.29, 0.31, null], "600 K": [0.29, 0.3, 0.32, null], "900 K": [0.3, 0.31, 0.33, null]}, "highest_power_factor_over_relaxation_time_1e10_W_per_m_K2_s": {"300 K": 2.5, "600 K": 6.7, "900 K": 12}, "doping_at_that_power_factor_per_cm3": {"300 K": 1e+19, "600 K": 4e+19, "900 K": 8e+19}, "seebeck_coefficient_at_that_power_factor_microvolt_per_K": {"300 K": 136, "600 K": 134, "900 K": 134}, "gap_of_these_bands_eV": 1.63}, "structure": {"cell": {"a": 4.091, "c": 23.101}, "sites": [["Tl", "3a", 0, 0, 0], ["Er", "3b", 0, 0, 0.5], ["Se", "6c", 0, 0, 0.2346]], "relaxed_in": "r²SCAN+rVV10", "starting_structure": "a calculated one from the Materials Project"}, "ground_state": {"method": "r²SCAN+rVV10", "program": "our DFT code", "energy_above_hull_meV_per_atom": 0, "magnetic_order_without_4f_moments": "none"}, "notes_on_the_results": {"notes": ["The bands are r²SCAN's, corrected by a fit to HSE06's own levels at 58 k-points. Near the edges the fit misses a point that is left out of it by about 3 meV, on average.", "The bands have a gap of 1.63 eV, against a gap of 1.43 eV in r²SCAN. The 4f electrons of Er are held in the core. That leaves out their moments, which would scatter the carriers, and their levels, which may lie in the gap and trap them.", "Within 0.3 eV of their top, the valence bands have maxima at the zone-boundary point k = (0, 0, 1.5) (one valley). Here k is in the reciprocal axes of the conventional cell. Valleys with a barrier of under 15 meV between them count as one.", "These bands leave out spin–orbit coupling, which our DFT code can't give with the PAW files that we made to hold 4f in the core. It would change the coefficient wherever it splits or moves a band's edge. In VASP's r²SCAN, the bands have a gap of 1.30 eV with it, and a gap of 1.43 eV without.", "The undoped values hang on the gap, and the coefficient above all on the assumption that electrons and holes have the same relaxation time. At 900 K they hold only for a perfect crystal, since a real one's defects can outnumber so few carriers. At 900 K the coefficient can be tens of μV/K off, since the sums count no state over 18 kT from the Fermi level. At 300 and 600 K the gap is too wide for the sums to give them.", "A null Seebeck coefficient at one doping is where the Fermi level would lie over 0.5 eV beyond the gap, which wasn't calculated.", "The remaining notes are on the crystal's structure and ground state.", "The ground state's band edges weren't searched for again with spin–orbit coupling, so its gap with that may be too wide."]}, "run_times": {"this_property": ["Our DFT code, r²SCAN single point, 2 runs (4 atoms): 5 s (392 k-points) and 8 s (100 k-points) on 4 vCPUs.", "Our DFT code, r²SCAN single point with band energies, 9 runs (4 atoms, 100 k-points): from 4 s (bands at 16 k-points) to 19 s (bands at 158 k-points) on 4 vCPUs, summing to 59 s.", "Gaussian-process model of a hybrid's correction to the bands, 3 runs: 1 s each on 4 vCPUs (AMD EPYC), summing to 3 s.", "Our DFT code, HSE06 single point with band energies, 2 runs (4 atoms, 64 k-points, light settings): 63 s (bands at 28 k-points) and 64 s (bands at 20 k-points) on 16 vCPUs.", "BoltzTraP2, band interpolation and Boltzmann transport (4 atoms, 3 bands, 290 irreducible k-points): 4 s on 4 vCPUs (AMD EPYC).", "BoltzTraP2, band interpolation and search for valleys (4 atoms, 3 bands, 290 irreducible k-points): 3 s on 4 vCPUs (AMD EPYC).", "Together these used 39 vCPU-minutes."]}}